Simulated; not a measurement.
{"formula": "SrWO4", "space_group": "P4/nbm", "property": "point defect", "of": {"defect": "F on O's site"}, "method": {"name": "r²SCAN supercell at one k-point, searched from several starting structures in PBEsol, corrected for its size, and set against HSE06's band edges", "program": "VASP 6.6.1, with our DFT code for the band edges and the permittivity, and pydefect 0.10.1 for the correction"}, "notes": ["Charges from +1 to −1 were calculated, in a supercell of 48 atoms whose images lie 9.7 Å apart. There, at one mean-value k-point, away from Γ, VASP relaxed twelve defect structures with PBEsol, and then, with r²SCAN, the best at each charge that the defect held. A relaxation stops, often at its first step in the second functional, once it is predicted to gain under 4 meV more in the first or 8 meV in the second, and that gain is counted. One that runs out of steps may have up to 50 meV left. The size correction (after Kumagai and Oba) uses a static permittivity of 8.8 to 9.4 by axis.", "Each charge's spin was chosen at a k-point that splits degenerate levels, and in PBEsol unless another came close there, so a higher one may be the true one. Only the nearest neighbours are listed, so longer bonds may be left out. In such a compound of W, HSE06's gap may be too wide as well as too narrow, and the levels' depths err with it. The edges' error also passes into the formation energies of charged states, and of those with a shallow or localised carrier.", "The remaining notes are on the crystal's structure and ground state.", "In a wide-gap oxide of Ti, V, Nb, Ta, Mo or W, the gap in r²SCAN is typically 0 to 15% below the measured edge of absorption, by our tests."], "caution": "Some of these results are doubtful; see the notes after them.", "structure": {"origin_choice": 2, "cell": {"a": 5.864, "c": 5.079}, "sites": [["Sr", "2a", 0.25, 0.25, 0], ["W", "2d", 0.75, 0.25, 0.5], ["O", "8m", 0.0825, 0.9175, 0.2777]], "relaxed_in": "r²SCAN", "starting_structure": "a guess, made by putting other elements into another crystal's structure, and relaxing or resizing it with learned potentials"}, "values": {"host_band_gap_eV": 5.34, "stable_charges": [1, 0], "further_charges_may_be_stable": true, "transition_levels": [{"charges": "+1/0", "above_valence_band_eV": 4.17, "below_conduction_band_eV": 1.17}], "formation_energy_with_fermi_level_at_valence_band_top_eV": {"+1": -2.42, "0": 1.75}, "formation_energy_with_fermi_level_in_mid_gap_eV": 0.25, "growth_for_these_energies": {"favours_the_defect": "most", "chemical_potentials_from_elements_at_0_K_eV": {"F": -4.14, "O": -3.15}, "in_equilibrium_with": ["elemental W", "solid SrF₂ from the Materials Project", "solid SrW₄O₁₂ from Alexandria"]}, "unpaired_electrons": {"+1": 0, "0": 1}, "capture_of_a_carrier": {"charge_before": 0, "captures": "hole", "zero_phonon_line_eV": 4.17, "relaxation_energy_eV": 0.69, "mean_phonon_energy_meV": 87, "huang_rhys_factor": 7.9, "classical_barrier_to_nonradiative_capture_eV": 4.43, "emission_peak_if_radiative_eV": 3.48, "emission_width_at_300_K_eV": 0.6}}, "ground_state": {"method": "r²SCAN", "program": "our DFT code", "energy_above_hull_meV_per_atom": 46, "magnetic_order": "none"}, "notes_on_the_results": {"notes": ["Aligned by the mean electrostatic potential, HSE06's valence-band top lies 0.72 eV below r²SCAN's, and its conduction-band bottom 0.39 eV above r²SCAN's, whose gap is 4.22 eV with the supercell's settings. These values leave out spin–orbit coupling, which narrows the ground state's gap by 0.03 eV. Unless it is said below, a deep level stays put while those edges move, so its depth changes by that edge's shift.", "At a charge of +1, it has 1 W at 2.00 Å and 2 Sr at 2.54 Å, where O had 1 W at 1.79 Å and 2 Sr at 2.60 Å, and lies 0.3 Å off the site. At a charge of 0, with one unpaired electron and 80% of the atoms' spin on two W, it has 1 W at 2.03 Å, 1 O at 2.45 Å and 2 Sr at 2.49 Å, where O had 1 W at 1.79 Å, 2 Sr at 2.60 Å and 1 O at 2.64 Å, and lies 0.4 Å off the site. At a charge of −1, with two unpaired electrons and 76% of the atoms' spin on one W, it has 1 W at 2.10 Å and 2 Sr at 2.49 Å, where O had 1 W at 1.79 Å and 2 Sr at 2.60 Å, and lies 0.4 Å off the site.", "At a charge of 0 the defect can capture a hole from the valence-band top, which frees 4.17 eV. The atoms then move, by 2.1 amu^½ Å in mass-weighted distance, and give 0.69 eV to phonons, so the emission peaks at 3.48 eV. Of that relaxation, 0.34 eV is the correction for the cell's size, mostly for the ions' polarisation beyond it. The motion and its forces are only those within the cell. By the forces that set off that motion, the phonons' mean energy is 87 meV, and so the Huang–Rhys factor is 7.9. That makes the band 0.58 eV wide at half its height in the cold, and 0.60 eV at 300 K. The two states' parabolas cross 4.4 eV up, which is the classical barrier to capture without light. Any error in HSE06's gap passes into these energies. Stiff modes rule the phonons' mean energy, so the Huang–Rhys factor is a lower bound. The hole is taken from its band's edge, though by this method it first traps itself in this crystal, by 0.80 eV, which would lower the zero-phonon line by as much. In our tests in GaN, this method's emission peaks were 0.15 to 0.9 eV too low.", "At a charge of −1, but for the move of the conduction-band bottom to HSE06's, electrons are bound hardly more deeply than in the perfect crystal, if at all, and may lie on the host. So that charge isn't counted. Whether a charge more negative than 0 is stable isn't known, since that turns on an energy that this method can't give.", "These numbers aren't settled, and are only for information. With the Fermi level at the valence-band top, the formation energy came out at 6.66 eV at a charge of −1. Counted from the valence-band top, the runs put the level (0/−1) at 4.92 eV.", "F₂ and O₂ are taken as no richer than at 1000 K and 1 bar, and all else is at 0 K. With the Fermi level less than 2.42 eV above the valence-band top its energy is below zero, so it would form until it had pushed the Fermi level back.", "The remaining notes are on the crystal's structure and ground state.", "The crystal's relaxation began in space group P2/c with 12 atoms in the primitive cell, and ended within 0.03 Å of the higher symmetry of space group P4/nbm.", "The crystal lies 46 meV per atom above another structure of this formula, one from the Materials Project in space group I4_1/a."], "on_the_method": {"known_error": "Twenty donors' levels were 0.15 eV from measured ones on average, but the seven deeper than 0.1 eV were 0.4 off and the worst 1.4; formation energies were 0.5 eV off for Schottky and Frenkel pairs, nearly all in halides, and a like calculation of neutral oxygen vacancies was 0.8 eV off."}}, "run_times": {"this_property": ["Our DFT code, r²SCAN single point (12 atoms, 48 k-points): 6 s on 4 vCPUs (AMD EPYC).", "Our DFT code, HSE06 single point with band energies (12 atoms, 36 k-points, bands at 1 k-point): 20 s on 16 vCPUs (AMD EPYC).", "Our DFT code, r²SCAN single point with band energies (12 atoms, 108 k-points, bands at 4 k-points): 7 s on 4 vCPUs (AMD EPYC).", "Our DFT code, r²SCAN DFPT Γ-point phonons, permittivity and Born charges with their ground state (12 atoms, 48 k-points, further k-points of its own for the field's response): 15 s on 16 vCPUs (AMD EPYC).", "pydefect, finite-size charge corrections, 14 runs: 2 to 3 s each on 4 vCPUs (AMD EPYC), summing to 32 s.", "Its runs, timed or not, include those on the perfect crystal, and any on an element, but not those behind its hull of competing phases."]}}